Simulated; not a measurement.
{"formula": "HgZn3S4", "space_group": "Pmn2_1", "property": "effective masses", "method": {"name": "r²SCAN without spin–orbit coupling or phonons, as the bare bands' conductivity masses, averaged over each edge's carriers at 300 K", "program": "The DFT code and BoltzTraP2 26.3.1", "known_error": "In our tests against HSE06 with spin–orbit coupling, r²SCAN's mean masses were 8% off for the electrons of 12 semiconductors and 13% off for the holes of nine, which were mostly too light."}, "notes": ["A carrier's mass is the harmonic mean over directions.", "The distance to the next band is the least at one k-point, among the states within 0.1 eV of the edge.", "The remaining notes are on the crystal's structure and ground state.", "The gap in r²SCAN is typically 20 to 30% too narrow, by our tests."], "values": {"electron_mass_mₑ": 0.19, "electron_masses_by_direction_mₑ": {"along c": 0.17, "along a": 0.19, "along b": 0.21}, "electron_density_of_states_mass_mₑ": 0.18, "effective_density_of_conduction_states_at_300_K_per_cm3": 1.9e+18, "conduction_bottom_at": "Γ", "distance_to_the_next_conduction_band_eV": 0.84, "hole_mass_mₑ": 0.97, "hole_masses_by_direction_mₑ": {"along a": 0.64, "along b": 1.1, "along c": 1.6}, "hole_density_of_states_mass_mₑ": 1.2, "effective_density_of_valence_states_at_300_K_per_cm3": 3.2e+19, "valence_top_at": "Γ", "distance_to_the_next_valence_band_eV": 0.0}, "structure": {"cell": {"a": 7.788, "b": 6.739, "c": 6.4}, "sites": [["Hg", "2a", 0, 0.1646, 0], ["Zn", "2a", 0, 0.8254, 0.495], ["Zn", "4b", 0.2494, 0.3358, 0.4933], ["S", "2a", 0, 0.1605, 0.3981], ["S", "2a", 0, 0.8086, 0.86], ["S", "4b", 0.2352, 0.657, 0.3584]], "relaxed_in": "r²SCAN", "starting_structure": "a calculated one from the Alexandria database"}, "ground_state": {"method": "r²SCAN", "program": "dft", "energy_above_hull_meV_per_atom": 16, "magnetic_order": "none"}, "run_times": {"this_property": ["r²SCAN single point with band energies, 6 runs (16 atoms, 36 k-points): from 11 s (bands at 39 k-points) to 29 s (bands at 320 k-points) on 16 vCPUs (AMD EPYC), summing to 2.1 min.", "BoltzTraP2, band interpolation and Boltzmann transport (16 atoms, 4 bands, 406 irreducible k-points): 8 s on 4 vCPUs (AMD EPYC).", "Together these used 35 vCPU-minutes."]}}